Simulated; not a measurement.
{"material": "amorphous As₂₈Ge₂₆Se₂₈Te₁₈", "family": "infrared chalcogenide glasses", "design": {"base": "As", "second": "Ge", "second_percent": 26, "third": "Te", "third_percent": 18, "fourth": "Se", "fourth_percent": 28}, "nominal_atomic_percent": {"As": 28.0, "Ge": 26.0, "Se": 28.0, "Te": 18.0}, "method": "One cell of this glass, which learned potentials quenched from the melt and DFT then relaxed. One cell's values scatter about the glass's. The melts were cooled under a load, which was chosen to bring six trial glasses near their measured densities. So fast a quench leaves more disorder than a real glass has, and the composition may really crystallise or unmix. VASP then calculated the cells in r²SCAN+rVV10 at one k-point, without spin. A cell counts as relaxed if no force is over 0.15 eV/Å. A learned potential proposes how the ions follow a strain or a field, and directions in which it slides are pinned. That can leave one cell's modulus a fifth too high. The moduli are Voigt's averages, an upper bound. Neighbours are counted within 0.4 Å of the sum of their covalent radii but not across four-membered rings, and their means are over the atoms. The mean bond length averages each kind of bond's median. The formation energy is from the elements' crystals and molecules, whose runs had their own cutoff and k-meshes, with no correction. The electrons' responses are plain r²SCAN's. The spectrum is of independent electrons on a finer mesh, with the empty bands raised by HSE06's shift. Tauc's line is fitted where α is 100,000 to 400,000 per cm. The index is at 1550 nm, from that spectrum alone. The index leaves out the defects' absorption, below the Tauc gap or under 0.25 eV in r²SCAN. A nearly gapless cell's index can be a fifth from the others'.", "check_against_measurements": {"summary": "Against measurements on chalcogenide films and glasses, this method's mean error, and its root-mean-square error in a change, were: density 3% low and 4% (32 cases, and 1 with no value); Young's modulus 14% low and 20% (32 cases); index 7% high and 11% (18 cases); dielectric constant κ 4% high and 24% (8 cases, and 2 with no value); Tauc gap 22% low and 29% (27 cases). Over amorphous materials of all sorts, they were 1% high and 2% for 50 bond lengths, and 1% high and 13% for 53 coordination numbers. Between like materials the Tauc gap did no better than predicting no change. There were too few cases to judge dielectric constant κ. No formation energy or thermal conductivity was compared.", "properties": {"density": {"bar": "met", "least_change_taken_as_resolved": "10%"}, "Young's modulus": {"bar": "missed, with an error in a change of 20%, against a bar of 13% and 44% for predicting no change", "least_change_taken_as_resolved": "22%"}, "refractive index": {"bar": "missed, with an error in a change of 11%, against a bar of 3.5% and 22% for predicting no change", "least_change_taken_as_resolved": "13%"}, "mean bond length": {"bar": "missed, with an error in a change of 2.7% among films, against a bar of 2% and 22% for predicting no change", "least_change_taken_as_resolved": "4%"}, "mean coordination number": {"bar": "missed, with an error in a change of 13% (15% among films), against a bar of 10% and 69% for predicting no change", "least_change_taken_as_resolved": "17%"}}, "failed": {"Tauc gap, between like materials": "an error in a change of 29%, against a bar of 9% and 24% for predicting no change"}}, "atoms_in_the_cell": {"As": 28, "Ge": 26, "Se": 28, "Te": 18}, "density_g_per_cm3": 4.994, "youngs_modulus_gpa": 25.684, "mean_coordination": 2.78, "mean_bond_length_angstrom": 2.496, "formation_energy_ev_per_atom": -0.039, "static_dielectric_constant": 15.077, "refractive_index": 3.481, "tauc_gap_ev": 0.95, "bulk_modulus_gpa": 19.776, "shear_modulus_gpa": 10.005, "electronic_dielectric_constant": 10.846, "hse06_gap_between_levels_at_gamma_ev": 1.221, "failures": [], "structure_from_the_learned_potential": {"cubic_cell_side_angstrom": 14.143, "positions_angstrom": {"As": [[6.56, 6.786, 13.746], [3.903, 3.892, 2.317], [0.907, 4.827, 11.883], [10.232, 10.53, 7.37], [4.157, 13.003, 5.224], [6.657, 5.954, 9.679], [10.663, 7.141, 0.495], [7.426, 8.75, 2.357], [12.055, 0.797, 3.667], [12.162, 11.61, 8.538], [6.053, 5.869, 6.024], [10.584, 8.146, 7.96], [4.123, 1.438, 1.981], [2.075, 3.379, 3.958], [7.031, 9.19, 14.091], [13.101, 4.448, 9.495], [2.099, 10.378, 8.36], [1.536, 8.57, 3.461], [14.136, 9.467, 13.299], [12.49, 11.032, 12.282], [1.214, 13.305, 12.841], [10.483, 9.676, 11.768], [7.264, 1.695, 4.361], [12.216, 0.542, 10.276], [5.78, 10.104, 3.64], [12.334, 2.812, 11.236], [6.16, 6.663, 2.092], [1.658, 1.328, 2.569]], "Ge": [[11.882, 4.739, 3.792], [6.662, 1.867, 0.715], [0.69, 0.146, 6.295], [5.054, 12.82, 11.861], [9.489, 9.269, 14.018], [12.504, 13.326, 6.824], [6.673, 1.587, 11.446], [8.426, 10.688, 9.056], [0.144, 5.613, 1.15], [10.208, 6.396, 2.822], [11.751, 7.934, 5.833], [1.847, 9.854, 11.717], [0.974, 11.399, 0.281], [9.951, 3.315, 11.471], [4.853, 1.09, 4.296], [11.68, 12.063, 0.249], [10.418, 1.299, 1.787], [0.627, 2.798, 8.666], [13.822, 9.97, 7.786], [3.24, 10.565, 0.798], [3.255, 1.938, 11.219], [12.838, 5.748, 5.879], [8.866, 5.946, 13.491], [6.466, 12.723, 6.12], [5.261, 9.035, 7.902], [2.378, 4.632, 0.528]], "Se": [[7.041, 14.139, 13.234], [7.633, 11.422, 4.5], [6.37, 11.706, 8.299], [0.411, 0.631, 9.685], [2.139, 8.384, 9.885], [1.305, 2.933, 13.367], [5.158, 0.511, 9.982], [11.196, 0.168, 13.849], [3.466, 13.885, 13.447], [1.374, 13.637, 4.076], [9.69, 11.193, 1.226], [13.316, 5.956, 13.129], [3.994, 9.868, 12.785], [3.275, 9.682, 6.449], [13.681, 7.49, 2.501], [10.279, 8.416, 4.052], [2.761, 3.518, 9.267], [3.807, 2.834, 5.547], [13.357, 9.66, 5.479], [13.127, 3.71, 2.062], [11.291, 12.982, 4.787], [3.166, 8.337, 1.716], [7.817, 0.533, 6.362], [8.021, 0.347, 2.443], [0.25, 2.48, 6.302], [11.574, 4.626, 7.607], [1.681, 12.077, 10.813], [8.654, 1.832, 10.143]], "Te": [[4.453, 6.319, 8.108], [1.108, 6.27, 6.798], [3.033, 6.211, 12.712], [5.121, 12.007, 1.823], [12.879, 8.036, 9.245], [10.527, 2.72, 4.746], [7.371, 8.534, 10.233], [9.218, 3.38, 14.024], [9.076, 11.845, 11.295], [7.045, 8.328, 5.96], [7.82, 4.808, 7.655], [13.446, 11.911, 2.148], [7.982, 5.029, 3.118], [2.943, 13.665, 7.481], [2.733, 6.528, 4.597], [11.113, 1.019, 7.956], [5.302, 3.594, 12.268], [9.59, 5.862, 10.952]]}}, "structure_relaxed_by_dft": {"cubic_cell_side_angstrom": 14.136, "positions_angstrom": {"As": [[6.539, 6.842, 13.682], [3.874, 3.959, 2.363], [0.866, 4.735, 11.819], [10.246, 10.542, 7.377], [4.093, 13.01, 5.194], [6.624, 5.85, 9.675], [10.671, 7.226, 0.454], [7.413, 8.762, 2.326], [12.018, 0.796, 3.756], [12.161, 11.609, 8.556], [6.041, 5.793, 6.038], [10.664, 8.156, 7.985], [4.136, 1.492, 1.992], [1.966, 3.373, 3.885], [7.026, 9.235, 14.037], [13.135, 4.438, 9.459], [2.152, 10.478, 8.282], [1.608, 8.495, 3.463], [14.104, 9.419, 13.234], [12.507, 11.071, 12.237], [1.203, 13.278, 12.863], [10.507, 9.716, 11.738], [7.19, 1.766, 4.487], [12.154, 0.532, 10.263], [5.73, 10.063, 3.624], [12.359, 2.813, 11.198], [6.21, 6.637, 2.063], [1.663, 1.276, 2.482]], "Ge": [[11.901, 4.752, 3.744], [6.696, 1.918, 0.914], [0.633, 0.12, 6.204], [5.196, 12.752, 12.234], [9.488, 9.337, 13.994], [12.445, 13.282, 6.792], [6.683, 1.561, 11.545], [8.417, 10.688, 9.068], [0.161, 5.65, 1.084], [10.252, 6.438, 2.789], [11.78, 7.957, 5.813], [1.836, 9.852, 11.68], [0.95, 11.33, 0.293], [9.978, 3.356, 11.504], [4.795, 1.132, 4.337], [11.677, 12.102, 0.215], [10.479, 1.437, 1.846], [0.631, 2.753, 8.618], [13.859, 10.008, 7.764], [3.23, 10.524, 0.795], [3.24, 1.832, 11.215], [12.843, 5.751, 5.839], [8.856, 6.034, 13.401], [6.379, 12.678, 6.14], [5.273, 8.997, 7.856], [2.407, 4.705, 0.512]], "Se": [[7.144, 0.084, 13.418], [7.573, 11.378, 4.538], [6.324, 11.65, 8.332], [0.322, 0.559, 9.562], [2.223, 8.433, 9.821], [1.365, 2.933, 13.391], [5.225, 0.303, 10.166], [11.345, 0.25, 13.919], [3.426, 13.901, 13.588], [1.39, 13.587, 3.995], [9.616, 11.332, 1.127], [13.25, 5.895, 13.06], [3.981, 9.845, 12.755], [3.272, 9.723, 6.35], [13.716, 7.552, 2.407], [10.235, 8.443, 4.077], [2.815, 3.365, 9.191], [3.656, 2.838, 5.563], [13.44, 9.651, 5.447], [13.197, 3.705, 2.053], [11.115, 12.996, 4.807], [3.29, 8.303, 1.735], [7.723, 0.513, 6.42], [7.999, 0.427, 2.581], [0.152, 2.461, 6.264], [11.606, 4.577, 7.566], [1.693, 12.083, 10.817], [8.696, 1.765, 10.263]], "Te": [[4.472, 6.242, 8.143], [1.065, 6.32, 6.819], [2.968, 6.207, 12.562], [5.105, 11.973, 1.829], [12.956, 8.07, 9.272], [10.473, 2.801, 4.732], [7.363, 8.503, 10.221], [9.249, 3.525, 14.031], [9.142, 11.915, 11.255], [7.045, 8.22, 5.911], [7.877, 4.792, 7.665], [13.358, 11.736, 2.152], [8.042, 5.004, 3.056], [2.888, 13.654, 7.464], [2.728, 6.421, 4.619], [10.973, 0.921, 7.967], [5.241, 3.57, 12.197], [9.566, 5.875, 10.861]]}}, "run_times": ["melt and quench on a learned NEP in LAMMPS, and an anneal on PET-MAD-S 1.6, 6 runs (100 atoms): 1,006 to 1,908 s each on 4 vCPUs (AMD EPYC).", "r²SCAN+rVV10 relaxation in VASP, 6 runs (100 atoms): 287 to 1,401 s each on 16 vCPUs (AMD EPYC, Intel Xeon).", "r²SCAN response to a field in VASP, 4 runs (100 atoms): 1,054 to 3,078 s each on 16 vCPUs (AMD EPYC, Intel Xeon).", "r²SCAN+rVV10 force constants in VASP, 4 runs (100 atoms): 496 to 674 s each on 16 vCPUs (AMD EPYC, Intel Xeon).", "r²SCAN+rVV10 elastic constants in VASP, 6 runs (100 atoms): 605 to 1,113 s each on 16 vCPUs (AMD EPYC, Intel Xeon).", "HSE06 levels in VASP, 4 runs (100 atoms): 168 to 357 s each on 16 vCPUs (AMD EPYC).", "r²SCAN optical spectrum in VASP, 4 runs (100 atoms): 460 to 588 s each on 16 vCPUs (AMD EPYC, Intel Xeon)."]}